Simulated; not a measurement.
{"formula": "LaCo6Sn6", "space_group": "P6/mmm", "property": "magnetic ground state among collinear orders", "method": {"name": "r²SCAN", "program": "dft", "known_error": "On metals of V to Ni other than oxides and halides in our tests, it told rightly whether a magnet has a net moment or is an antiferromagnet in 82 of 96, made strong magnets' net moments 14% too large on average, and gave moments to 13 of 22 that have no magnetic order. Its competing phases and elements may have used any of our builds. Put on one zero, their energies agreed within 0.13 meV per atom in nine of ten, but about one magnetic run in fifty ended in another state."}, "notes": ["The moments are spins alone, and a site's is that within a sphere whose radius is about 0.4 of its atom's shortest bond.", "The values with spin–orbit coupling rest on a further run, with no atom moved and the spins started along c. All the others leave it out.", "r²SCAN puts the magnetic metals Cr, Fe and Co too low in energy beside many of their compounds, so one that has been made can seem unstable, most of all where that element is among its competing phases. r²SCAN puts grey tin, the reference for Sn, about 0.1 eV per atom too far below white tin, the metal (against the real difference in Mehl et al., arXiv:2010.07168). So a metal's formation energy can be about 0.1 eV too high for each Sn atom, as our fit to measured intermetallics also finds, with a wide scatter. That changes its energy above the hull only where elemental Sn is a competing phase.", "Plain r²SCAN's moments in the antiferromagnetic metals that we tested were about right where the measured ones are large, but 1 to 2 μB too high where those are about 2 μB or less. Plain r²SCAN also gives moments, small or large, to many metals that have no magnetic order."], "caution": "Some of these results are doubtful; see the notes after them.", "values": {"magnetic_order": "antiferromagnetic", "kind_of_order_is_decided_in_this_method": false, "net_moment_μB_per_formula_unit": 0.0, "site_moments_μB": {"Co": [1.5, -1.5]}, "with_spin_orbit": {"sizes_of_spin_moments_μB": {"Co": 1.49}}, "without_it_on_the_same_k_points": {"sizes_of_spin_moments_μB": {"Co": 1.49}}, "list_of_orders": [{"order": "the ground state's order (spins opposed in none of the Co–Co pairs at 2.73 Å, all at 4.35 Å and all at 4.38 Å)", "energy_meV_per_magnetic_atom": -34}, {"order": "spins opposed in 1/3 of the Co–Co pairs at 2.73 Å, 1/3 at 4.35 Å and 1/3 at 4.38 Å", "energy_meV_per_magnetic_atom": -22}, {"order": "spins opposed in none of the Co–Co pairs at 2.73 Å, none at 4.35 Å and all at 4.38 Å", "energy_meV_per_magnetic_atom": -21}, {"order": "spins opposed in 2/3 of the Co–Co pairs at 2.73 Å, all at 4.35 Å and all at 4.38 Å", "energy_meV_per_magnetic_atom": -21}, {"order": "parallel spins", "energy_meV_per_magnetic_atom": 0}]}, "structure": {"cell": {"a": 5.46, "c": 8.748}, "sites": [["La", "1a", 0, 0, 0], ["Co", "6i", 0.5, 0, 0.2489], ["Sn", "2c", "1/3", "2/3", 0], ["Sn", "2d", "1/3", "2/3", 0.5], ["Sn", "2e", 0, 0, 0.3409]], "relaxed_in": "r²SCAN", "starting_structure": "a guess, made by putting other elements into a known structure and scaling its cell"}, "ground_state": {"method": "r²SCAN", "program": "dft", "energy_above_hull_meV_per_atom": 171}, "notes_on_the_results": {"notes": ["By their coarse meshes of k-points, the list's energies can be several meV off.", "The magnetic order is undecided, since the lowest states are too close to rank with confidence. One of them has a net moment of 5.4 μB per formula unit, and the values are for another. Spins are parallel out to 2.73 Å, and opposed in all of the Co–Co pairs at 4.36 Å and in all at 4.39 Å. The spins form alternating (001) layers, 4.4 Å apart.", "This is the lowest state found from 14 collinear starts. The list's distances and energies, per Co, are from rougher runs with fewer k-points, on the structure relaxed from parallel spins. With the two compared states relaxed and with the full k-points, this state lies 32 meV per Co below parallel spins. The list leaves out further states, from −19.7 up."]}}